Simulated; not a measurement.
{"formula": "NiCu3Zn2", "space_group": "C2/m", "property": "optical response and colour of a metal", "method": {"name": "r²SCAN", "program": "dft", "known_error": "In our tests on 21 metals, its reflectance near 633 nm missed the measured one by 4 percentage points in the median, but by 19 to 28 in copper, TiN and AuAl₂, and in an earlier test by 38 in VN."}, "notes": ["The spectrum is that of independent particles, without local fields or spin–orbit coupling. The free electrons' damping isn't calculated, but taken as 0.1 eV. The transitions between bands are smeared by 0.1 eV, and their lifetimes, which would smooth peaks and dips, are left out.", "A reflectance is a flat surface's at normal incidence, and the colour is that of its mirror reflection in daylight. They and ε are means over polarisations. The film is free-standing and has that mean ε, and the sunlight is AM1.5G. The sphere is far smaller than the wavelength, and a value for a range is a mean over photon energy.", "r²SCAN puts the filled d bands of Cu too high, so any transitions from them begin too low, in a true metal by some tenths of an eV.", "The lowest plasmon is taken as the first energy at which ε₁ rises through zero with an ε₂ under 2, or under 5 if that zero is sharp. The strongest peak of energy loss can lie far higher. Over 8 eV ε₁ often grazes zero, so the plasmon can be many eV wide, and another zero could have counted. Its energy hasn't been tested against measurement."], "values": {"unscreened_plasma_energy_of_free_electrons_eV": 6.28, "least_unscreened_plasma_energy_over_polarisations_eV": 5.22, "polarisation_of_plasmon_and_onset": "in the direction in which the crystal conducts best", "lowest_plasmon_eV": 11.23, "interband_onset_eV": null, "reflectance_percent": {"450 nm": 58, "550 nm": 66, "633 nm": 72, "650 nm": 73}, "permittivity_at_633_nm": {"ε1": -14, "ε2": 14}, "interband_ε2": {"0.5 eV": 94, "0.75 eV": 62, "1 eV": 34, "1.25 eV": 24, "1.5 eV": 20, "2 eV": 13, "3 eV": 8.1, "5 eV": 7.4}, "plasmonic_quality_−ε1/ε2_at_633_nm": 0.98, "colour_CIELAB": {"L*": 85, "a*": 0, "b*": 8, "C*": 8}, "sunlight_absorbed_by_an_opaque_piece_percent": 26, "daylight_through_a_10_nm_film_percent": 30, "width_of_hyperbolic_range_eV": 0.0, "absorption_of_a_small_sphere_in_water_um2_per_um3": {"400 to 700 nm": 22, "700 to 1350 nm": 2.9}, "mean_interband_ε2_from_800_to_2500_nm": 43}, "structure": {"cell": {"a": 10.871, "b": 3.607, "c": 8.104, "beta": 116.58}, "sites": [["Ni", "4i", 0.1265, 0, 0.1233], ["Cu", "4i", 0.0439, 0, 0.376], ["Cu", "4i", 0.29, 0, 0.6225], ["Cu", "4i", 0.3752, 0, 0.3802], ["Zn", "4i", 0.2087, 0, 0.8678], ["Zn", "4i", 0.4658, 0, 0.1293]], "relaxed_in": "r²SCAN", "starting_structure": "a calculated one from the Alexandria database"}, "ground_state": {"method": "r²SCAN", "program": "dft", "energy_above_hull_meV_per_atom": 39, "magnetic_order": "none"}, "notes_on_the_results": {"notes": ["The free electrons' plasma energy is 6.28 eV (7.2 along b, 6.2 at 18° from c and 5.2 at 44° from a). The plasmon is given for light polarised in the direction in which the crystal conducts best. With the transitions between bands, the lowest plasmon lies at 11.23 eV, where that polarisation's ε₁ rises through zero and ε₂, with the free electrons' part, is 1.7.", "For light polarised in the direction in which the crystal conducts best, the ε₂ of the transitions between bands is already over 1 at 0.3 eV, the lowest energy that is looked at, so no onset is given. A clear window, in which it stays under 1 just above the plasmon, is looked for only where the plasmon lies under 5 eV.", "At 633 nm, depending on the polarisation, the reflectance runs from 71 to 73%, a contrast of 2 points.", "The absorption of a small sphere of it in water has no strong, clear peak between 0.5 and 5 eV, but rises to 72 μm² per μm³ by 5 eV. The sphere's plasmon needs ε₁ near −3.5 and a small ε₂."]}, "run_times": {"this_property": ["r²SCAN single point with independent-particle optics (12 atoms, 432 k-points, 216-point k-mesh for the optics, 159 bands, k·p interpolation between the k-points): 51 s on 16 vCPUs (AMD EPYC)."]}}